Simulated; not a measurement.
{"step": "AlHF2* → AlHF* + F*", "face": "Ni₂Al₃(10-11)", "about": "Part of a network of reactions for the thermal atomic layer deposition of Ni2Al3 on itself. The slab was cut from the crystal at rev-vdW-DF2's lattice (a = 4.023, c = 4.895 Å), and is 8.5 Å thick, with its lowest 56% of atoms held and Al outermost. In rev-vdW-DF2 it had the lowest surface energy of 27 endings of 9 low-index faces that aren't polar, each in its smallest cell, at chemical potentials midway between those of the film's equilibria with its two neighbouring solids. In rev-vdW-DF2's tests of this slab with Cl, CO and an adatom, a finer k-mesh than the energies' moved an energy of adsorption by up to 0.01 eV (0.9%), a wider cell (where the site was the same) by 0.01 eV (0.9%), and more held layers by 0.04 eV (2.9%), where the percentages are of those energies' mean size.", "method": "Plane-wave PAW DFT in our DFT code. rev-vdW-DF2 made the structures and vibrations, from starts that learned potentials proposed, and r²SCAN+rVV10, optB88-vdW and RPBE are single points on those structures. optB88-vdW is close kin to rev-vdW-DF2, so their agreement shows little, and RPBE has no dispersion, so it binds large fragments too weakly. A star marks what is adsorbed. Each fragment is alone in its cell on a clean face, where a film that grows is crowded and rough. Energies are electronic, with no zero-point energy unless they say so. The slab is Al60Ni30, with its lowest 50 atoms held, in a cell of 1.21 nm² by 25 Å, with a dipole correction. Its k-mesh is 2×2 shifted for structures and 3×3 for energies, which are extrapolated from a Gaussian smearing of 0.2 eV. Each energy had a search for lower electronic states. rev-vdW-DF2's also tested for a magnet, and the other methods have spin only where it found one. Wavenumbers are with the slab held still, so by the reduced mass the stretch of a bond to one of its atoms is too low, by up to about half where that atom is much the lighter. Reactants and products are each at their lowest found, and apart, from runs that aren't among those timed here. Free molecules and solids were relaxed in rev-vdW-DF2 too, in cells and meshes of their own, and each method has one cutoff for them and the slab. Atoms count as bonded within 1.22 times the sum of their covalent radii plus 0.1 Å, and hollows of different stacking aren't told apart.", "search": "The learned potential PET-MAD began 18 scans and 40 guesses with the bonds half made, and refined the lowest, which it also tried at 24 other places. Another learned potential climbed from 32 copies of the lowest tops. A second search began from a low pose of AlHF2* that DFT had relaxed. DFT tried 6 of the lowest paths, and a lower one may exist. Moves between sites and conformers are taken to be faster than the step. One calculator jumped between all these structures, which is the likely cause of any warning on its trajectory's energy.", "known_errors": ["Against 15 barriers of small molecules on Ru, Rh, Ir and NiAl, derived from measurements (three are those of functionals that match molecular beams, one of them RPBE), the mean absolute error was 0.41 eV (46% of the mean size) in rev-vdW-DF2, 0.50 (55%) in r²SCAN+rVV10, 0.35 (39%) in optB88-vdW and 0.16 (18%) in RPBE. On average rev-vdW-DF2 put the 7 from the gas 0.56 eV (77%) too low, the 5 splittings on the surface 0.29 eV (31%) too low and the 3 recombinations 0.28 eV (22%) too high. In rev-vdW-DF2, 29 differences between them of over 0.2 eV (0.87 on average) were 58% off, and 86% had the right sign. So rev-vdW-DF2 missed our pass mark (0.2 eV and 25%, with differences under 50% off and 85% right in sign). RPBE met it. Trends between faces are barely tested. No measured case had a halogen, a precursor or a large ligand, or was on Mo or a silicide.", "In all 26 whole reactions that were checked against tabulated enthalpies (of metal halides, carbonyls and RuO₄), all four methods put the way from the gaseous precursor to the film too far uphill, by a mean 1.6 to 1.9 eV a molecule (47% to 57% of the mean size). Their spread doesn't show this error, and how it's shared among the steps is unknown.", "A random 162 steps were searched again on PET-MAD alone, about three times as hard and from another seed. In rev-vdW-DF2 its top was over 0.1 eV lower (about 14% of a typical barrier) in 24, and that much higher in 11. Only 10 of the lower ones were converged saddles that lead to the products, and those were at most 0.5 eV lower.", "As a test of the program alone, VASP made r²SCAN+rVV10 single points on the same structures for 1099 steps of smaller fragments without spin. Its barriers differed from our DFT code's by a mean 0.004 eV (0.6% of their mean size), and by at most 0.03."], "outcome": "The top is a saddle that was converged on DFT's forces, with a negative curvature along its mode. DFT relaxations from its two sides gave the structures before and after it. Those could stop at 0.05 eV/Å, so either may be a shelf and no true minimum.", "top_above_the_reactants_eV": {"rev-vdW-DF2": 0.55, "r²SCAN+rVV10": 0.64, "optB88-vdW": 0.55, "RPBE": 0.48, "range": "0.16 eV, 29% of their mean size (0.09 eV without RPBE)"}, "top_above_the_free_molecule_eV": {"rev-vdW-DF2": -1.79, "r²SCAN+rVV10": -1.96, "optB88-vdW": -1.88, "RPBE": -1.34, "range": "0.62 eV, 36% of their mean size (0.17 eV without RPBE)", "signs": "agree"}, "reaction_energy_eV": {"rev-vdW-DF2": 0.24, "r²SCAN+rVV10": 0.27, "optB88-vdW": 0.31, "RPBE": 0.03, "range": "0.28 eV, 132% of their mean size (0.07 eV without RPBE)", "signs": "too near zero to tell"}, "rates": {"about": "By transition-state theory, at kT/h over the highest in free energy of the top and the two sides, with no tunnelling, diffusion or count of equivalent paths. Where two fragments meet, a constant is per site, and is to be multiplied by both coverages. The adsorbate's atoms vibrate harmonically on a rigid slab, with imaginary modes and those under 50 cm⁻¹ raised to that, which understates the entropy of what is loosely bound.", "°C": [200, 300, 400], "forward": {"rev-vdW-DF2_zero_point_change_to_the_top_eV": -0.03, "rev-vdW-DF2_prefactor_over_the_top_at_300_°C_per_s": "1.3e+13", "log10_rate_constant_per_s": {"rev-vdW-DF2": [7.6, 8.6, 9.3], "r²SCAN+rVV10": [6.6, 7.8, 8.6], "optB88-vdW": [7.5, 8.5, 9.2], "RPBE": [8.2, 9.1, 9.8], "range": [1.6, 1.3, 1.2], "range_without_RPBE": [1.0, 0.8, 0.7]}}, "backward": {"rev-vdW-DF2_zero_point_change_to_the_top_eV": -0.02, "rev-vdW-DF2_prefactor_over_the_top_at_300_°C_per_s": "2.0e+12", "log10_rate_constant_per_s": {"rev-vdW-DF2": [9.1, 9.7, 10.1], "r²SCAN+rVV10": [8.5, 9.2, 9.7], "optB88-vdW": [9.9, 10.3, 10.7], "RPBE": [7.6, 8.5, 9.0], "range": [2.3, 1.8, 1.7], "range_without_RPBE": [1.4, 1.1, 1.0]}}, "from_the_gas": {"about": "Of an ideal gas that is trapped at every collision, and then either leaves or takes this step, on 15 sites a nm².", "collisions_per_site_and_s_at_10_Pa": [9900.0, 9000.0, 8300.0], "log10_chance_per_collision": {"rev-vdW-DF2": [0.0, 0.0, 0.0], "r²SCAN+rVV10": [0.0, 0.0, 0.0], "optB88-vdW": [0.0, 0.0, 0.0], "RPBE": [0.0, 0.0, 0.0], "range": [0.0, 0.0, 0.0], "range_without_RPBE": [0.0, 0.0, 0.0]}}}, "in_rev-vdW-DF2": {"apart": {"AlHF2*": "Al to 3 Al; F to 1 Al (×2)", "AlHF*": "Al to 4 Al; H to 1 Al", "F*": "F to 2 Al"}, "along_the_path": {"before": {"eV_against_the_top_on_the_structures_mesh": -0.55, "parting_Al1–F3_Å": 1.88, "bonded": "Al to 3 Al; F to 1 Al (×2)"}, "top": {"eV_against_the_top_on_the_structures_mesh": 0.0, "parting_Al1–F3_Å": 3.3, "bonded": "Al to 2 Al; F to 1 Al (×2)"}, "after": {"eV_against_the_top_on_the_structures_mesh": -0.07, "parting_Al1–F3_Å": 4.23, "bonded": "Al to 3 Al; F to 1 Al (×2)"}}, "at_the_top": {"bonds_to_the_slab_Å": {"Al1–Al(s)": [2.5, 3.13], "F2–Al(s)": [1.88], "F3–Al(s)": [1.71]}, "own_bonds_Å": {"Al1–F2": 1.84, "Al1–H4": 1.59}, "bader_charge_e": -1.59, "bader_charges_e": {"Al1": 0.99, "F2": -0.97, "F3": -0.92, "H4": -0.69}, "work_function_eV": {"clean": 3.87, "with_it": 4.35}, "largest_move_of_a_slab_atom_Å": 0.41, "wavenumbers_cm-1": "60i 100 110 132 138 254 305 338 450 533 578 1850", "structure_Å": "Al1 0.00 0.00 2.33; F2 -1.64 -0.76 1.96; F3 1.59 -2.86 1.95; H4 -0.06 0.35 3.88; Al(s) -1.92 -1.13 0.13; Al(s) 1.00 -0.14 0.04; Al(s) 1.51 -3.07 0.26"}}, "notes": ["No barrier was sought between the gas and its adsorbed state."], "run_times": ["a search for a fragment's poses with the learned potential PET-MAD (94 atoms): 615 s on 16 vCPUs (AMD EPYC).", "a search for a step's saddles with the learned potential PET-MAD, 2 runs (94 atoms): 666 to 915 s each on 16 vCPUs (AMD EPYC).", "rev-vdW-DF2 search for a saddle and its ends in our DFT code, with the learned potential PET-MAD choosing the steps, 3 runs (94 atoms): 333 to 1,010 s each on 16 vCPUs (AMD EPYC, Intel Xeon).", "rev-vdW-DF2 relaxation of a slab in our DFT code (90 atoms): 31 s on 16 vCPUs (AMD EPYC).", "rev-vdW-DF2 single point on a slab in our DFT code, with a search for lower electronic states, 3 runs (90 to 94 atoms): 43 to 650 s each on 16 vCPUs (Intel Xeon).", "r²SCAN+rVV10 single point on a slab in our DFT code, with a search for lower electronic states, 2 runs (90 to 94 atoms): 113 to 135 s each on 16 vCPUs (AMD EPYC).", "optB88-vdW single point on a slab in our DFT code, with a search for lower electronic states, 2 runs (90 to 94 atoms): 32 to 38 s each on 16 vCPUs (AMD EPYC).", "RPBE single point on a slab in our DFT code, with a search for lower electronic states, 2 runs (90 to 94 atoms): 42 to 70 s each on 16 vCPUs (AMD EPYC, Intel Xeon).", "searches for saddles and their ends with a learned potential, and not DFT (94 atoms): 13 s on one shared H100.", "rev-vdW-DF2 force constants of an adsorbate by finite differences in our DFT code (94 atoms): 422 s on 16 vCPUs (Intel Xeon)."]}